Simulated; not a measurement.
{"formula": "Ca3Ni4Sn2", "space_group": "C2/m", "property": "plasma frequency and Fermi velocity", "method": {"name": "r²SCAN", "program": "The DFT code and BoltzTraP2 26.3.1", "known_error": "In our tests on 28 metals, its plasma frequencies missed the measured ones by 13% in the median and were mostly too high, most of all in the magnets Fe and FeSn, at 1.7 and 2.6 times the measured."}, "notes": ["BoltzTraP2 interpolated the bands from 2393 irreducible k-points. The sums over the Fermi surface are at 300 K, without spin–orbit coupling. The plasma frequency is Drude's, unscreened. All electrons are taken to have one mean free path λ, which isn't calculated. Correlations that make electrons heavier are left out."], "values": {"plasma_frequency_eV": 3.6, "rms_fermi_velocity_1e5_m_per_s": 4.14, "resistivity_times_mean_free_path_1e-16_ohm_m2": 17.7, "lowest_plasma_frequency_eV": 1.8, "highest_plasma_frequency_eV": 5.07, "resistivity_times_mean_free_path_along_best_axis_1e-16_ohm_m2": 10.3, "resistivity_times_mean_free_path_along_worst_axis_1e-16_ohm_m2": 48.6}, "structure": {"cell": {"a": 10.337, "b": 4.298, "c": 8.341, "beta": 100.11}, "sites": [["Ca", "2a", 0, 0, 0], ["Ca", "4i", 0.374, 0, 0.6168], ["Ni", "4i", 0.0828, 0, 0.6291], ["Ni", "4i", 0.2554, 0, 0.917], ["Sn", "4i", 0.3226, 0, 0.224]], "relaxed_in": "r²SCAN", "starting_structure": "a calculated one from the Alexandria database"}, "ground_state": {"method": "r²SCAN", "program": "dft", "energy_above_hull_meV_per_atom": 73, "magnetic_order": "none"}, "notes_on_the_results": {"notes": ["The plasma frequency is 5.07 eV along b, 3.16 at 16° from the normal to the ab plane and 1.80 at 16° from a, with a root mean square of 3.60. On their own k-mesh, these sums have 0.59 states per eV and atom at the Fermi level.", "The resistivity times λ is 10.3 × 10⁻¹⁶ Ω m² along b, 19.1 at 16° from the normal to the ab plane and 48.6 at 16° from a, with a harmonic mean of 17.7."]}, "run_times": {"this_property": ["r²SCAN single point with band energies, 8 runs (9 atoms, 240 k-points): from 9 s (bands at 128 k-points) to 30 s (bands at 1,196 k-points) on 16 vCPUs (AMD EPYC), summing to 3.1 min.", "BoltzTraP2, band interpolation and Boltzmann transport, 4 runs (9 atoms, 5 bands): from 3 s (348 irreducible k-points) to 31 s (2,393 irreducible k-points) on 4 vCPUs (AMD EPYC), summing to 43 s.", "Together these used 52 vCPU-minutes."]}}